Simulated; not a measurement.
{"formula": "Si", "space_group": "Fd-3m", "property": "a dopant's or impurity's charge states, levels and formation energy", "of": {"defect": "Cl on Si's site"}, "series": ["Guests on Si's site in Si (Fd-3m)", "Cl on Si's site in different crystals"], "results": {"r²SCAN": {"method": {"name": "r²SCAN supercell at one k-point, searched from several starting structures in PBEsol, corrected for its size, and set against HSE06's band edges, with the energies of the states that are stable or nearly so from a larger supercell of 128 atoms at four k-points", "program": "VASP 6.6.1 for the supercells and the alignment of the band edges, and our DFT code for the host's permittivities, gap in HSE06 and competing phases, with our own scripts for the search, the relaxations and the size correction", "known_error": "As it's run here, against 16 measured levels of s and p elements on a site (12 in Si or Ge), this method was 0.09 eV off on average, or 7% of the gap (34% at worst), where guessing mid-gap is 31% off. That passed our mark. It gave no value for 2 more. The tests of the method as it's run here weren't blind: the calculation, and our rules for which values count, were refined after results on those cases had been seen, though nothing was fitted to them. Formation energies were checked only for 8 interstitial 3d metals in Si, and were 0.43 eV (16%) from measured ones on average, and mostly too low.", "formation_energies": "They are VASP's, all lowered by 0.03 eV, which is our DFT code's difference from it on single points at a charge of +1, each with its own elements. That is because VASP's PAW files here are lighter."}, "values": {"host_band_gap_in_HSE06_eV": 1.14, "stable_charges": [2, 1, 0], "transition_levels": [{"charges": "+2/+1", "above_valence_band_eV": 0.21, "below_conduction_band_eV": 0.93}, {"charges": "+1/0", "above_valence_band_eV": 0.8, "below_conduction_band_eV": 0.34}], "formation_energy_with_fermi_level_at_valence_band_top_eV": {"+3": 3.98, "+2": 3.51, "+1": 3.71, "0": 4.51, "-1": 5.85, "-2": 7.3}, "formation_energy_with_fermi_level_in_mid_gap_eV": 4.29, "growth_for_these_energies": {"favours_the_defect": "most", "chemical_potentials_from_elements_at_0_K_eV": {"Cl": -1.8, "Si": 0.0}, "in_equilibrium_with": ["solid SiCl₄ from the Materials Project"]}, "unpaired_electrons": {"+2": 1, "+1": 0, "0": 1}, "capture_of_a_carrier": {"check_of_the_relaxation_energy": {"method": "r²SCAN in VASP, on its own structures, corrected for each cell's size", "in_the_first_supercell_at_one_k_point_eV": 0.22, "in_128_atoms_with_four_k_points_eV": 0.15, "note": "If the defect's level is nearly degenerate, those four can hide a real Jahn–Teller distortion, and that cell's value may itself be too low."}, "doubt": "In r²SCAN a larger supercell with four k-points makes the relaxation energy 32% lower. If the defect's level is nearly degenerate, those four can hide a real Jahn–Teller distortion, and that cell's value may itself be too low. Neither cell's value is known to be right. This capture's own is the first cell's, so it and the distance, Huang–Rhys factor, barrier and emission that go with it can't be trusted. The zero-phonon line doesn't depend on it.", "charge_before": 0, "captures": "hole", "zero_phonon_line_eV": 0.8, "relaxation_energy_eV": 0.22, "mean_phonon_energy_meV": 30, "huang_rhys_factor": null, "classical_barrier_to_nonradiative_capture_eV": null, "emission_peak_if_radiative_eV": null, "emission_width_at_300_K_eV": null}}, "bader_charges": {"method": "Bader's partition of r²SCAN's density in our DFT code, on VASP's structures and spins, in units of e. They are usually much smaller than formal charges.", "doubt": "For this defect, or for many in silicon, our DFT code warned of the partition, or left some electrons in basins without a nucleus. So all these charges may be far off.", "by_the_cell's_charge": {"+2": {"guest": -0.7, "atom_that_it_replaces": 0.0, "nearest_neighbours": [{"element": "Si", "count": 2, "mean_charge": -0.31, "in_the_perfect_crystal": 0.0}]}, "+1": {"guest": -0.71, "atom_that_it_replaces": 0.0, "nearest_neighbours": [{"element": "Si", "count": 4, "in_the_perfect_crystal": 0.0}]}, "0": {"guest": -0.77, "atom_that_it_replaces": 0.0, "nearest_neighbours": [{"element": "Si", "count": 2, "mean_charge": -0.11, "in_the_perfect_crystal": 0.0}]}}}, "second_code": {"method": "Our DFT code repeated the stable states in r²SCAN as single points on VASP's structures and spins, with its own PAW files and its own energies of the elements. It then searched each for a lower electronic state, with the spin free and the atoms held. The structures, the band edges, any change in a larger supercell and any hydrogen-like estimate are taken from the first calculation, so those aren't checked.", "levels_above_valence_band": {"(+2/+1)": {"VASP_eV": 0.21, "dft_eV": 0.22, "difference_as_percent_of_the_gap": 1.2}, "(+1/0)": {"VASP_eV": 0.8, "dft_eV": 0.79, "difference_as_percent_of_the_gap": -0.4}}, "formation_energy_from_the_elements_in_mid_gap": {"VASP_eV": 2.52, "dft_eV": 2.48, "difference_as_percent": -1.3}, "search_by_charge": {"+2": "It found no state more than 0.05 eV lower.", "+1": "It found no state more than 0.05 eV lower.", "0": "It found no state more than 0.05 eV lower."}}, "g0w0": {"method": "Our DFT code ran G₀W₀ from r²SCAN, without spin–orbit coupling, on the host's own cell, with a k-mesh of 5×5×5, and on the defect's closed shells, with the supercell's 54 sites and one k-point. A closed shell's quasiparticle gives the level with the atoms held, and our own code corrects that for the cell's size, taking its charge as a point. VASP's energy of the relaxation that follows is added where an electron leaves, and subtracted where one arrives. A level that takes several electrons at once is the mean of its steps. These levels weren't converged in the cell's size or checked against measurements, and a d or f level can depend strongly on the functional from which G₀W₀ starts.", "host's_gap_eV": 1.29, "levels": {"(+2/+1)": {"r²SCAN's_level_as_percent_of_HSE06's_gap": 18, "G₀W₀'s_level_above_its_valence_band_eV": 0.26, "as_percent_of_its_gap": 20, "steps": [{"from_charge": 1, "to_charge": 2, "G₀W₀'s_level_with_the_atoms_held_eV": 0.11, "r²SCAN's_relaxation_energy_eV": 0.08, "change_in_a_larger_supercell_eV": 0.07}]}, "(+1/0)": {"r²SCAN's_level_as_percent_of_HSE06's_gap": 70, "G₀W₀'s_level_above_its_valence_band_eV": 0.91, "as_percent_of_its_gap": 70, "steps": [{"from_charge": 1, "to_charge": 0, "G₀W₀'s_level_with_the_atoms_held_eV": 1.26, "doubt": "Relaxed from its copy nearest the initial structure, the final state lies 0.34 eV higher in this supercell, so the relaxation energy is unsure by at least that difference.", "change_in_a_larger_supercell_eV": -0.01}]}}}}, "HSE06": {"method": {"name": "HSE06 supercell at one k-point, with the atoms relaxed from where r²SCAN left them after a search in PBEsol, and corrected for its size, with r²SCAN's changes of energy in a larger supercell of 128 atoms at four k-points", "program": "Our DFT code, after the semilocal runs in VASP 6.6.1, with our own scripts for the search, the relaxations and the size correction", "known_error": "As it's run here, against 18 measured levels of s and p elements on a site (13 in Si or Ge), this method was 0.08 eV off on average, or 9% of the gap (36% at worst), and mostly too high, where guessing mid-gap is 32% off. That passed our mark. The tests of the method as it's run here weren't blind: the calculation, and our rules for which values count, were refined after results on those cases had been seen, though nothing was fitted to them."}, "values": {"host_band_gap_eV": 1.14, "stable_charges": [2, 1, 0], "transition_levels": [{"charges": "+2/+1", "above_valence_band_eV": 0.21, "below_conduction_band_eV": 0.93}, {"charges": "+1/0", "above_valence_band_eV": 0.8, "below_conduction_band_eV": 0.34}], "capture_of_a_carrier": {"check_of_the_relaxation_energy": {"method": "r²SCAN in VASP, on its own structures, corrected for each cell's size", "in_the_first_supercell_at_one_k_point_eV": 0.22, "in_128_atoms_with_four_k_points_eV": 0.15, "note": "If the defect's level is nearly degenerate, those four can hide a real Jahn–Teller distortion, and that cell's value may itself be too low."}, "doubt": "In r²SCAN a larger supercell with four k-points makes the relaxation energy 32% lower. If the defect's level is nearly degenerate, those four can hide a real Jahn–Teller distortion, and that cell's value may itself be too low. Neither cell's value is known to be right. This capture's own is the first cell's, so it and the distance, Huang–Rhys factor, barrier and emission that go with it can't be trusted. The zero-phonon line doesn't depend on it.", "charge_before": 0, "captures": "hole", "zero_phonon_line_eV": 0.8, "relaxation_energy_eV": 0.23, "mean_phonon_energy_meV": 28, "huang_rhys_factor": null, "classical_barrier_to_nonradiative_capture_eV": null, "emission_peak_if_radiative_eV": null, "emission_width_at_300_K_eV": null}}}, "DD-RSH-CAM": {"method": {"name": "DD-RSH-CAM supercell at one k-point, with the atoms relaxed from where r²SCAN left them after a search in PBEsol, and corrected for its size, with r²SCAN's changes of energy in a larger supercell of 128 atoms at four k-points", "program": "Our DFT code, after the semilocal runs in VASP 6.6.1, with our own scripts for the search, the relaxations and the size correction", "known_error": "As it's run here, against 16 measured levels of s and p elements on a site (13 in Si or Ge), this method was 0.10 eV off on average, or 10% of the gap (42% at worst), and mostly too high, where guessing mid-gap is 31% off. That passed our mark. It gave no value for 2 more. The tests of the method as it's run here weren't blind: the calculation, and our rules for which values count, were refined after results on those cases had been seen, though nothing was fitted to them."}, "values": {"host_band_gap_eV": 1.09, "stable_charges": [2, 1, 0], "transition_levels": [{"charges": "+2/+1", "above_valence_band_eV": 0.14, "below_conduction_band_eV": 0.95}, {"charges": "+1/0", "above_valence_band_eV": 0.81, "below_conduction_band_eV": 0.28}], "capture_of_a_carrier": {"check_of_the_relaxation_energy": {"method": "r²SCAN in VASP, on its own structures, corrected for each cell's size", "in_the_first_supercell_at_one_k_point_eV": 0.22, "in_128_atoms_with_four_k_points_eV": 0.15, "note": "If the defect's level is nearly degenerate, those four can hide a real Jahn–Teller distortion, and that cell's value may itself be too low."}, "doubt": "In r²SCAN a larger supercell with four k-points makes the relaxation energy 32% lower. If the defect's level is nearly degenerate, those four can hide a real Jahn–Teller distortion, and that cell's value may itself be too low. Neither cell's value is known to be right. This capture's own is the first cell's, so it and the distance, Huang–Rhys factor, barrier and emission that go with it can't be trusted. The zero-phonon line doesn't depend on it.", "charge_before": 0, "captures": "hole", "zero_phonon_line_eV": 0.81, "relaxation_energy_eV": 0.21, "mean_phonon_energy_meV": 28, "huang_rhys_factor": null, "classical_barrier_to_nonradiative_capture_eV": null, "emission_peak_if_radiative_eV": null, "emission_width_at_300_K_eV": null}}}}, "formation_energy_from_the_elements_in_mid_gap": {"about": "The guest comes from its element at 0 K, and any atom that it replaces returns to its own, so no compound limits their chemical potentials. The Fermi level is in the middle of HSE06's gap, and each method has its own lowest charge there. The elements have r²SCAN's structures and magnetic orders in each method, but for weak moments and moves worth under 0.05 eV, and any change that r²SCAN found in a larger supercell is added in each. Unless it's noted otherwise, the r²SCAN and rev-vdW-DF2 values are VASP's, shifted by our DFT code's difference from it on single points in r²SCAN. The HSE06 value comes from the same code and supercells as its levels, with no dispersion forces. The rev-vdW-DF2 value comes from single points in VASP on r²SCAN's structures and spins, at each charge within 0.5 eV of the lowest in r²SCAN. HSE06's and rev-vdW-DF2's formation energies haven't been checked against measurements.", "r²SCAN": {"program": "VASP, shifted towards our DFT code", "charge": 1, "energy_eV": 2.48}, "HSE06": {"program": "our DFT code", "charge": 1, "energy_eV": 2.83, "by_charge_with_fermi_level_at_valence_band_top_eV": {"+2": 2.04, "+1": 2.25, "0": 3.06}}, "rev-vdW-DF2": {"program": "VASP, shifted towards our DFT code", "charge": 1, "energy_eV": 2.11}, "agreement": {"on_the_sign": "they agree", "spread_eV": 0.72, "spread_as_percent_of_the_mean_size": 29}}, "explaining_quantities": {"about": "These are for the first supercell, and the charges that came out stable, except those whose energy is only an estimate. Each functional relaxes from the last one's structure, and stops once it's predicted to gain under 8 meV more (16 in r²SCAN, after its first step), so distances may be a few hundredths of an Å off its own minimum, or still the last one's. One k-point can split bonds that should be equal, by as much as 6% for a soft centre in a narrow gap, and so a splitting of that size doesn't show a real distortion. A guest's move off its site may be false too. Orbitals are Kohn–Sham ones at the supercell's one k-point, which misses the band edges, and count from that functional's own valence-band top with no correction for the cell's charge, so they aren't transition levels. The nearest atoms needn't all be bonded.", "host_band_edges_on_r²SCAN's_structure_with_the_mean_potentials_aligned": {"r²SCAN": {"valence_band_top_eV": 0.0, "conduction_band_bottom_eV": 0.79}, "HSE06": {"valence_band_top_eV": -0.26, "conduction_band_bottom_eV": 0.88}}, "host_static_permittivity_in_r²SCAN_principal_values": [11.7, 11.7, 11.7], "r²SCAN": {"moments_and_shares": "within VASP's atomic spheres", "nearest_atoms_of_the_replaced_atom_Å": {"Si": [2.35, 2.35, 2.36, 2.36]}, "by_charge": {"+2": {"no_atom_moved_in_this_functional": true, "nearest_atoms_Å": {"Si": [2.36, 2.89, 2.92]}, "guest_off_its_site_Å": 0.29, "largest_move_of_a_host_atom_Å": 0.38, "the_cell's_moment_μB": 1, "moment_on_the_guest_μB": 0.05, "highest_filled_orbital": {"eV": -0.18, "percent_on_the_guest": 14}, "lowest_empty_orbital": {"eV": 0.38, "percent_on_the_guest": 14}}, "+1": {"no_atom_moved_in_this_functional": true, "nearest_atoms_Å": {"Si": [2.29, 2.68, 2.78, 2.8]}, "guest_off_its_site_Å": 0.26, "largest_move_of_a_host_atom_Å": 0.32, "the_cell's_moment_μB": 0, "highest_filled_orbital": {"eV": 0.18, "percent_on_the_guest": 15}, "lowest_empty_orbital": {"eV": 1.07, "percent_on_the_guest": 13}}, "0": {"nearest_atoms_Å": {"Si": [2.34, 2.36, 2.96, 3.03]}, "guest_off_its_site_Å": 0.6, "largest_move_of_a_host_atom_Å": 0.29, "the_cell's_moment_μB": 1, "moment_on_the_guest_μB": 0.07, "highest_filled_orbital": {"eV": 0.31, "percent_on_the_guest": 12}, "lowest_empty_orbital": {"eV": 1.0, "percent_on_the_guest": 6}}}}, "HSE06": {"moments_and_shares": "Hirshfeld's and Voronoi's, in our DFT code", "nearest_atoms_of_the_replaced_atom_Å": {"Si": [2.35, 2.35, 2.36, 2.36]}, "by_charge": {"+2": {"no_atom_moved_in_this_functional": true, "nearest_atoms_Å": {"Si": [2.36, 2.89, 2.92]}, "guest_off_its_site_Å": 0.29, "largest_move_of_a_host_atom_Å": 0.38, "the_cell's_moment_μB": 1, "moment_on_the_guest_μB": 0.09, "highest_filled_orbital": {"eV": -0.01, "percent_on_the_guest": 9}, "lowest_empty_orbital": {"eV": 0.76, "percent_on_the_guest": 9}}, "+1": {"no_atom_moved_in_this_functional": true, "nearest_atoms_Å": {"Si": [2.29, 2.68, 2.78, 2.8]}, "guest_off_its_site_Å": 0.26, "largest_move_of_a_host_atom_Å": 0.32, "the_cell's_moment_μB": 0, "highest_filled_orbital": {"eV": 0.32, "percent_on_the_guest": 9}, "lowest_empty_orbital": {"eV": 1.46, "percent_on_the_guest": 6}}, "0": {"nearest_atoms_Å": {"Si": [2.33, 2.34, 2.95, 2.99]}, "guest_off_its_site_Å": 0.6, "largest_move_of_a_host_atom_Å": 0.27, "the_cell's_moment_μB": 1, "moment_on_the_guest_μB": 0.07, "highest_filled_orbital": {"eV": 0.39, "percent_on_the_guest": 8}, "lowest_empty_orbital": {"eV": 1.37, "percent_on_the_guest": 6}}}}, "DD-RSH-CAM": {"moments_and_shares": "Hirshfeld's and Voronoi's, in our DFT code", "nearest_atoms_of_the_replaced_atom_Å": {"Si": [2.35, 2.35, 2.36, 2.36]}, "by_charge": {"+2": {"no_atom_moved_in_this_functional": true, "nearest_atoms_Å": {"Si": [2.36, 2.89, 2.92]}, "guest_off_its_site_Å": 0.29, "largest_move_of_a_host_atom_Å": 0.38, "the_cell's_moment_μB": 1, "moment_on_the_guest_μB": 0.09, "highest_filled_orbital": {"eV": -0.05, "percent_on_the_guest": 9}, "lowest_empty_orbital": {"eV": 0.7, "percent_on_the_guest": 8}}, "+1": {"no_atom_moved_in_this_functional": true, "nearest_atoms_Å": {"Si": [2.29, 2.68, 2.78, 2.8]}, "guest_off_its_site_Å": 0.26, "largest_move_of_a_host_atom_Å": 0.32, "the_cell's_moment_μB": 0, "highest_filled_orbital": {"eV": 0.24, "percent_on_the_guest": 9}, "lowest_empty_orbital": {"eV": 1.43, "percent_on_the_guest": 5}}, "0": {"nearest_atoms_Å": {"Si": [2.33, 2.34, 2.94, 2.98]}, "guest_off_its_site_Å": 0.58, "largest_move_of_a_host_atom_Å": 0.27, "the_cell's_moment_μB": 1, "moment_on_the_guest_μB": 0.07, "highest_filled_orbital": {"eV": 0.42, "percent_on_the_guest": 8}, "lowest_empty_orbital": {"eV": 1.32, "percent_on_the_guest": 6}}}}}, "structure": {"host": {"relaxed_in": "r²SCAN", "relaxed_by": "our DFT code", "origin_choice": 2, "cell": {"a": 5.444}, "sites": [["Si", "8a", 0.125, 0.125, 0.125]], "starting_structure": "a measured one from the Crystallography Open Database"}, "defect_in_r²SCAN": {"supercell_vectors_Å": [[8.167, -8.167, 0.0], [8.167, 0.0, 8.167], [0.0, -8.167, 8.167]], "the_16_nearest_atoms_from_the_guest_by_charge_Å": {"+2": [["Si", 1.44, 1.42, -1.22], ["Si", -1.52, -1.54, -1.24], ["Si", -1.6, 1.52, 1.86], ["Si", 1.55, -1.62, 1.87], ["Si", -0.06, 2.7, -2.46], ["Si", 2.72, -0.09, -2.46], ["Si", -2.77, -0.01, -2.46], ["Si", 0.02, -2.79, -2.46], ["Si", 2.7, 2.68, 0.33], ["Si", -2.77, 2.7, 0.26], ["Si", 2.72, -2.79, 0.25], ["Si", -2.76, -2.78, 0.34], ["Si", 0.02, 2.7, 3.04], ["Si", 2.73, 0.0, 3.04], ["Si", -2.78, -0.1, 3.04], ["Si", -0.07, -2.8, 3.04]], "+1": [["Si", 1.34, 1.34, -1.29], ["Si", -1.63, -1.65, -1.35], ["Si", -1.65, 1.43, 1.73], ["Si", 1.44, -1.66, 1.73], ["Si", -0.15, 2.61, -2.54], ["Si", 2.62, -0.15, -2.54], ["Si", 2.61, 2.6, 0.24], ["Si", -2.85, -0.09, -2.55], ["Si", -0.09, -2.86, -2.55], ["Si", -2.85, 2.62, 0.18], ["Si", 2.62, -2.86, 0.17], ["Si", -0.09, 2.62, 2.94], ["Si", 2.63, -0.1, 2.94], ["Si", -2.85, -2.86, 0.24], ["Si", -2.86, -0.14, 2.94], ["Si", -0.14, -2.86, 2.94]], "0": [["Si", -1.58, 1.47, 0.91], ["Si", 1.48, -1.59, 0.92], ["Si", 1.45, 1.45, -2.13], ["Si", -1.54, -1.55, -2.11], ["Si", -0.05, 2.7, 2.16], ["Si", 2.71, -0.06, 2.15], ["Si", -2.8, -0.06, 2.14], ["Si", -0.06, -2.81, 2.14], ["Si", 2.67, 2.67, -0.59], ["Si", -2.79, 2.68, -0.61], ["Si", 2.69, -2.8, -0.61], ["Si", 1.3, 1.3, 3.48], ["Si", -2.78, -2.78, -0.6], ["Si", -1.41, -1.41, 3.47], ["Si", -0.07, 2.67, -3.34], ["Si", 2.68, -0.07, -3.34]]}}}, "notes": {"on all the methods": ["Charges from +3 to −3 were calculated, in a supercell of 54 atoms whose images lie 11.5 Å apart. There, at one mean-value k-point, away from Γ, VASP relaxed 75 defect structures with PBEsol, and then, with r²SCAN, the best at each charge that the defect held. A relaxation stops, often at its first step in the second functional, once it is predicted to gain under 4 meV more in the first or 8 meV in the second (16 after its first step), and that gain is counted. One that runs out of steps may have up to 50 meV left. The size correction (after Kumagai and Oba) uses a static permittivity of 11.7. Of the structures in PBEsol, 40 began from random distortions, at charges of +3, +2, +1, 0, −1 and −2. Where PBEsol left other forms near the best there, the lowest few were relaxed in r²SCAN too. Next, five in PBEsol began from the best structure of a nearby charge. Of the forms from PBEsol, the best with the guest on its site was also relaxed in r²SCAN, however high it lay, at 0 and −1. That stage found no clearly lower state that is counted. Since the first supercell's size can decide between close structures, four more of them, at charges of +1, 0 and −1, were relaxed in r²SCAN in a larger one too. No clearly lower state came of that.", "That near the valence-band top, and at so high a charge, (+2/+1) may not lie in the gap at all, given the error of the correction for the cell's size.", "At a charge of −1 the larger supercell changed the energy by far more than is usual, so the two cells may have relaxed to different structures, and the energies and levels there are less sure.", "Only the nearest neighbours are listed, so longer bonds may be left out.", "Every value leaves out spin–orbit coupling, which in r²SCAN narrows the host's gap by 0.02 eV (2%).", "The host was relaxed with its symmetry kept. On a coarser k-mesh that both codes took, VASP's gap with the supercell's PAW files differs from our DFT code's in HSE06 by +0.010 eV (+0.9%), and in DD-RSH-CAM by +0.034 eV (+3.1%).", "DD-RSH-CAM's share of exact exchange comes from the electronic permittivity in r²SCAN, and wasn't made self-consistent. Fitted to the screening in the random-phase approximation on r²SCAN's bands, its inverse range is 1.23 Å⁻¹.", "The search can still miss a lower structure. In 91 settled defects of a random sample, twelve further random starting structures at each charge that they held lowered the least energy at some Fermi level by over 0.1 eV in 11, in r²SCAN's first supercell. The median of those falls was 0.4 eV (17% of the gap), and the largest 1.9 eV. Counting unstable charges too, 27 of 424 states fell by over 0.1 eV. This record's values include no such further random structures.", "To scale any error here, 0.1 eV is 8.8% of this crystal's gap in HSE06. The tests and other runs of ours that the methods' notes cite mostly used earlier builds of the programs."], "on r²SCAN": ["Aligned by the mean electrostatic potential, HSE06's valence-band top lies 0.26 eV below r²SCAN's, and its conduction-band bottom 0.09 eV above r²SCAN's, whose gap is 0.79 eV with the supercell's settings. Unless it is said below, a deep level stays put while those edges move, so its depth changes by that edge's shift.", "With r²SCAN, VASP also relaxed the states that are stable or nearly so in a larger supercell, of 128 atoms whose images lie 15.4 Å apart, and corrected them likewise. That changed their energies by +0.21 eV at +2, +0.27 eV at +1, +0.26 eV at 0, +0.50 eV at −1 and +0.55 eV at −2. In that cell they and the perfect crystal were last relaxed with four k-points in place of one, which by itself changed their energies by up to 0.31 eV. The results include those changes, while the structures and the relaxation that follows a capture are the first cell's. Any other charge takes the change of the nearest one that was repeated. Counting from the valence-band top, the first cell alone gave (+2/+1) at 0.14 eV; (+1/0) at 0.81 eV; (0/−1) at 1.10 eV. A still larger cell might move the formation energy by up to as much again, either way.", "No negative state was found to be stable in the gap (though the crossing (0/−1) lies only 0.20 eV inside the conduction band).", "At a charge of +2, with one unpaired electron and 68% of the atoms' spin on two Si and one Cl, it has 2 Si at 2.36 to 2.50 Å, where Si had 4 Si at 2.36 Å (of which 2 Si are now 2.89 to 2.92 Å away), and lies 0.3 Å off the site. At a charge of +1, it has 4 Si at 2.29 to 2.80 Å, where Si had 4 Si at 2.36 Å, and lies 0.3 Å off the site. At a charge of 0, with one unpaired electron and 50% of the atoms' spin on two Si, it has 2 Si at 2.35 Å, where Si had 4 Si at 2.36 Å (of which 2 Si are now 2.96 to 3.03 Å away), and lies 0.6 Å off the site.", "At a charge of −1 it or the atoms near it can rearrange, but the best such structure that was found misses being stable by 0.20 eV where it comes nearest: it has 2 Si at 2.30 Å, where Si had 4 Si at 2.36 Å (of which 2 Si are now 3.03 Å away), and lies 1.3 Å off the site.", "At a charge of 0 the defect can capture a hole from the valence-band top, which frees 0.80 eV. The atoms then move, by 2.9 amu^½ Å in mass-weighted distance, and give 0.22 eV to phonons. By the forces that set off that motion, the phonons' mean energy is 30 meV. Any error in HSE06's gap passes into these energies. The two charges' structures weren't found in matching places and orientations, and copies that are alike in the crystal can differ in energy in this supercell at its one k-point. So the final state was relaxed again from its copy nearest the initial structure, and ended 0.15 eV higher. The forces lead towards that copy, so the relaxation and distance above are to it. In our tests of an earlier version of this method in GaN, emission peaks were 0.15 to 0.9 eV too low, or 4 to 26% of its gap. In r²SCAN a larger supercell with four k-points makes the relaxation energy 32% lower. If the defect's level is nearly degenerate, those four can hide a real Jahn–Teller distortion, and that cell's value may itself be too low. Neither cell's value is known to be right. This capture's own is the first cell's, so it and the distance, Huang–Rhys factor, barrier and emission that go with it can't be trusted. The zero-phonon line doesn't depend on it.", "With the Fermi level at the valence-band top, the formation energy is 9.15 eV at a charge of −3. By these runs that charge is never stable, and in a larger cell the defect may not keep it.", "Cl₂ is taken as no richer than at 1000 K and 1 bar, and all else is at 0 K.", "At a charge of +3, where it isn't stable, the last carriers may be the band's own, which only so small a cell holds near the defect. The level (+2/+1) lies inside r²SCAN's own valence band, and would leave the gap if it moved with that edge to HSE06's.", "The chemical potentials rest on energies at 0 K in r²SCAN, by our DFT code, of the elements, the host and any competing phases, each relaxed within its symmetry and searched for lower magnetic states in small cells. Those phases were picked from lists of known and predicted crystals by earlier calculations and learned potentials' estimates, so one may have been missed. Unmeasured cells that seem to be only the host with a little of the guest weren't counted.", "The potentials depend on a compound that is made of molecules, and is counted as a solid at 0 K. If it's a gas in a real growth, the defect's cost could differ by an eV or more."], "on HSE06": ["Our DFT code then relaxed the perfect cell and nine of the defect's structures in HSE06, on the same lattice. The perfect cell's atoms hardly moved. The valence-band top is the perfect cell's highest level, moved by HSE06's step from its k-point to the true top, and the gap of 1.1 eV is HSE06's by our DFT code.", "At each structure's end our DFT code searched for a lower electronic state, with the net spin free. The atoms were held in that search, so it can miss a state that is lower only once they have moved. For the states that count it found none more than 0.03 eV lower.", "With r²SCAN, VASP also relaxed the states that are stable or nearly so in a larger supercell, of 128 atoms whose images lie 15.4 Å apart, and corrected them likewise. That changed their energies by +0.21 eV at +2, +0.27 eV at +1, +0.26 eV at 0, +0.50 eV at −1 and +0.55 eV at −2. In that cell they and the perfect crystal were last relaxed with four k-points in place of one, which by itself changed their energies by up to 0.31 eV. HSE06 wasn't run in that cell, and its energies at those charges are given the same changes. Any other charge takes the change of the nearest one that was repeated.", "As the Fermi level rises through the gap, the defect's charge goes from +2 to +1, then 0. (+2/+1) lies 0.21 eV above the valence-band top and 0.93 eV below the conduction-band bottom. (+1/0) lies 0.80 eV above the valence-band top and 0.34 eV below the conduction-band bottom. No negative state was found to be stable in the gap (though the crossing (0/−1) lies only 0.07 eV inside the conduction band).", "Counting from the valence-band top, the study from r²SCAN's energies, in the same gap, has (+2/+1) at 0.21 eV; (+1/0) at 0.80 eV.", "At a charge of +2, with one unpaired electron and 46% of the atoms' spin on two Si, it has 2 Si at 2.36 to 2.50 Å, where Si had 4 Si at 2.36 Å (of which 2 Si are now 2.89 to 2.92 Å away), and lies 0.3 Å off the site. At a charge of +1, it has 4 Si at 2.29 to 2.80 Å, where Si had 4 Si at 2.36 Å, and lies 0.3 Å off the site. At a charge of 0, with one unpaired electron and 46% of the atoms' spin on two Si, it has 2 Si at 2.34 Å, where Si had 4 Si at 2.36 Å (of which 2 Si are now 2.95 to 2.99 Å away), and lies 0.6 Å off the site.", "At a charge of −1 it can rearrange, but the best such structure that was found misses being stable by 0.07 eV where it comes nearest: it has 2 Si at 2.29 Å, where Si had 4 Si at 2.36 Å (of which 2 Si are now 3.00 Å away), and lies 1.3 Å off the site.", "The defect's own relaxation in HSE06 gained 0.01 eV at +3, 0.00 eV at +2, 0.00 eV at +1, 0.01 eV at 0, 0.01 eV at −1, 0.01 eV at −2 and 0.01 eV at −3.", "At a charge of 0 the defect can capture a hole from the valence-band top, which frees 0.80 eV. The atoms then move, by 2.9 amu^½ Å in mass-weighted distance, and give 0.23 eV to phonons. By the forces that set off that motion, the phonons' mean energy is 28 meV. Any error in HSE06's gap passes into these energies. The two charges' structures weren't found in matching places and orientations, and copies that are alike in the crystal can differ in energy in this supercell at its one k-point. So the final state was relaxed again from its copy nearest the initial structure, and ended 0.14 eV higher. The forces lead towards that copy, so the relaxation and distance above are to it. This hybrid's light, as it's calculated here, wasn't checked against measurement. In r²SCAN a larger supercell with four k-points makes the relaxation energy 32% lower. If the defect's level is nearly degenerate, those four can hide a real Jahn–Teller distortion, and that cell's value may itself be too low. Neither cell's value is known to be right. This capture's own is the first cell's, so it and the distance, Huang–Rhys factor, barrier and emission that go with it can't be trusted. The zero-phonon line doesn't depend on it."], "on DD-RSH-CAM": ["Our DFT code then relaxed the perfect cell and nine of the defect's structures in DD-RSH-CAM, on the same lattice. The perfect cell's atoms hardly moved. The valence-band top is the perfect cell's highest level, moved by DD-RSH-CAM's step from its k-point to the true top, and the gap of 1.1 eV is DD-RSH-CAM's by our DFT code. DD-RSH-CAM's share of exact exchange falls from 100% at short range to 8% at long range, which is the inverse of the crystal's electronic permittivity, and is half way between at 0.4 Å.", "At each structure's end our DFT code searched for a lower electronic state, with the net spin free. The atoms were held in that search, so it can miss a state that is lower only once they have moved. For the states that count it found none more than 0.03 eV lower.", "With r²SCAN, VASP also relaxed the states that are stable or nearly so in a larger supercell, of 128 atoms whose images lie 15.4 Å apart, and corrected them likewise. That changed their energies by +0.21 eV at +2, +0.27 eV at +1, +0.26 eV at 0, +0.50 eV at −1 and +0.55 eV at −2. In that cell they and the perfect crystal were last relaxed with four k-points in place of one, which by itself changed their energies by up to 0.31 eV. DD-RSH-CAM wasn't run in that cell, and its energies at those charges are given the same changes. Any other charge takes the change of the nearest one that was repeated.", "As the Fermi level rises through the gap, the defect's charge goes from +2 to +1, then 0. (+2/+1) lies 0.14 eV above the valence-band top and 0.95 eV below the conduction-band bottom. (+1/0) lies 0.81 eV above the valence-band top and 0.28 eV below the conduction-band bottom. No negative state was found to be stable in the gap (though the crossing (0/−1) lies only 0.02 eV inside the conduction band).", "Counting from the valence-band top, the study from r²SCAN's energies, in HSE06's gap of 1.1 eV, has (+2/+1) at 0.21 eV; (+1/0) at 0.80 eV. That puts (+2/+1) 0.93 eV and (+1/0) 0.34 eV below HSE06's conduction-band bottom.", "At a charge of +2, with one unpaired electron and 53% of the atoms' spin on two Si and one Cl, it has 2 Si at 2.36 to 2.50 Å, where Si had 4 Si at 2.36 Å (of which 2 Si are now 2.89 to 2.92 Å away), and lies 0.3 Å off the site. At a charge of +1, it has 4 Si at 2.29 to 2.80 Å, where Si had 4 Si at 2.36 Å, and lies 0.3 Å off the site. At a charge of 0, with one unpaired electron and 46% of the atoms' spin on two Si, it has 2 Si at 2.34 Å, where Si had 4 Si at 2.36 Å (of which 2 Si are now 2.94 to 2.98 Å away), and lies 0.6 Å off the site.", "At a charge of −1 it can rearrange, but the best such structure that was found misses being stable by 0.02 eV where it comes nearest: it has 2 Si at 2.29 Å, where Si had 4 Si at 2.36 Å (of which 2 Si are now 3.00 Å away), and lies 1.3 Å off the site.", "The defect's own relaxation in DD-RSH-CAM gained 0.01 eV at +3, 0.00 eV at +2, 0.00 eV at +1, 0.02 eV at 0, 0.01 eV at −1, 0.01 eV at −2 and 0.01 eV at −3.", "At a charge of 0 the defect can capture a hole from the valence-band top, which frees 0.81 eV. The atoms then move, by 2.8 amu^½ Å in mass-weighted distance, and give 0.21 eV to phonons. By the forces that set off that motion, the phonons' mean energy is 28 meV. Any error in DD-RSH-CAM's gap passes into these energies. The two charges' structures weren't found in matching places and orientations, and copies that are alike in the crystal can differ in energy in this supercell at its one k-point. So the final state was relaxed again from its copy nearest the initial structure, and ended 0.14 eV higher. The forces lead towards that copy, so the relaxation and distance above are to it. This hybrid's light, as it's calculated here, wasn't checked against measurement. In r²SCAN a larger supercell with four k-points makes the relaxation energy 32% lower. If the defect's level is nearly degenerate, those four can hide a real Jahn–Teller distortion, and that cell's value may itself be too low. Neither cell's value is known to be right. This capture's own is the first cell's, so it and the distance, Huang–Rhys factor, barrier and emission that go with it can't be trusted. The zero-phonon line doesn't depend on it."]}, "run_times": ["HSE06 single point, with a search for lower states, in our DFT code (54 atoms): 11 s on one H100.", "HSE06 relaxation, with a search for lower states, in our DFT code, 2 runs (54 atoms): 13 to 15 s each on one H200.", "HSE06 band edges of the host in our DFT code (2 atoms): 5 s on 16 vCPUs (AMD EPYC).", "HSE06 relaxation, with a search for lower states, in our DFT code, 6 runs (54 atoms): 149 to 496 s each on 8 vCPUs (AMD EPYC, Intel Xeon).", "HSE06 relaxation, with a search for lower states, in our DFT code, 3 runs (54 atoms): 15 to 28 s each on one H100.", "DD-RSH-CAM single point, with a search for lower states, in our DFT code (54 atoms): 13 s on one H200.", "DD-RSH-CAM relaxation, with a search for lower states, in our DFT code, 3 runs (54 atoms): 10 to 21 s each on one H100.", "DD-RSH-CAM band edges of the host in our DFT code (2 atoms): 6 s on 16 vCPUs (AMD EPYC).", "DD-RSH-CAM relaxation, with a search for lower states, in our DFT code, 5 runs (54 atoms): 141 to 1,006 s each on 8 vCPUs (AMD EPYC).", "DD-RSH-CAM relaxation, with a search for lower states, in our DFT code, 3 runs (54 atoms): 17 to 25 s each on one H200.", "HSE06 single point, with a search for lower states, in our DFT code (54 atoms): 12 s on one H200.", "DD-RSH-CAM single point, with a search for lower states, in our DFT code (54 atoms): 11 s on one H100.", "HSE06 single point of a reference in our DFT code, 2 runs (2 atoms): 5 to 7 s each on 8 vCPUs (AMD EPYC).", "r²SCAN single point, with a search for lower states, in our DFT code, 4 runs (54 atoms): 40 to 63 s each on 8 vCPUs (AMD EPYC).", "r²SCAN single point of a reference in our DFT code, 2 runs (2 atoms): 2 to 4 s each on 8 vCPUs (AMD EPYC).", "G₀W₀ of the host in our DFT code (2 atoms): 10 s on 16 vCPUs (AMD EPYC).", "G₀W₀ of a doped supercell in our DFT code (54 atoms): 52 s on 16 vCPUs (AMD EPYC)."]}